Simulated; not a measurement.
{"formula": "C9H9Cl2N3O3S", "space_group": "P-1", "property": "refractive index and optical absorption", "method": {"name": "r²SCAN+rVV10 by independent particles, moved to HSE06's gap, without excitons, local fields, phonons or spin–orbit coupling", "program": "dft", "known_error": "In our tests on three crystals of molecules or rare-gas atoms the refractive index was 6 to 9% too high, partly because their relaxed cells are denser than the measured ones."}, "notes": ["Local fields, which are strong in a molecule or a molecular ion, would lower the index most along its bonds, and can halve the birefringence, though they hardly changed a carbonate's.", "The onsets rest on HSE06's gap, which is too narrow in such crystals, and leave out excitons, which lower a real edge and so take back much of that error, or reverse it. In our two tests, that gap lay 0.3 and 0.4 eV above the measured edge of absorption.", "Coordinates of k are in the reciprocal axes of the conventional cell.", "The remaining notes are on the crystal's structure and ground state.", "In a crystal of molecules, the gap in r²SCAN+rVV10 was typically 35 to 45% narrower than by G₀W₀ in our tests."], "structure": {"cell": {"a": 5.26, "b": 8.195, "c": 13.822, "alpha": 93.25, "beta": 97.06, "gamma": 91.88}, "sites": [["C", "2i", -0.0013, 0.122, 0.1355], ["C", "2i", 0.0807, 0.7925, 0.154], ["C", "2i", 0.1013, 0.1263, 0.6056], ["C", "2i", 0.1139, 0.6548, 0.4155], ["C", "2i", 0.1394, 0.1595, 0.9024], ["C", "2i", 0.1794, 0.9939, 0.9107], ["C", "2i", 0.2223, 0.0752, 0.1902], ["C", "2i", 0.2618, 0.9091, 0.1991], ["C", "2i", 0.4078, 0.2021, 0.2423], ["H", "2i", 0.036, 0.7493, 0.872], ["H", "2i", 0.1414, -0.0017, 0.6097], ["H", "2i", 0.2268, 0.4958, 0.6135], ["H", "2i", 0.2666, 0.5705, 0.4285], ["H", "2i", 0.3016, 0.8903, 0.432], ["H", "2i", 0.349, 0.9553, 0.9544], ["H", "2i", 0.3913, 0.319, 0.2086], ["H", "2i", 0.4311, 0.8683, 0.2425], ["H", "2i", 0.393, 0.8334, 0.753], ["O", "2i", 0.0759, 0.2625, 0.3675], ["O", "2i", 0.4407, 0.0941, 0.4163], ["O", "2i", 0.4939, 0.6134, 0.5967], ["N", "2i", 0.1323, 0.3827, 0.6081], ["N", "2i", 0.1373, 0.8174, 0.4173], ["N", "2i", 0.2721, 0.2476, 0.6214], ["S", "2i", 0.3496, 0.2389, 0.3674], ["Cl", "2i", 0.1305, 0.588, 0.1699], ["Cl", "2i", 0.3588, 0.3024, 0.9638]], "relaxed_in": "r²SCAN+rVV10", "starting_structure": "a measured one from the Crystallography Open Database"}, "values": {"refractive_index_at_long_wavelengths": 1.74, "electronic_permittivity": 3.03, "refractive_index_at_589_nm": 1.78, "refractive_index_at_589_nm_by_polarisation": {"at 25° from c": 1.55, "at 43° from a": 1.84, "at 33° from b": 1.92}, "birefringence_at_long_wavelengths": 0.331, "birefringence_at_589_nm": 0.366, "abbe_number": 29, "onset_of_direct_absorption_at_1_per_μm_eV": 5.03, "onset_above_band_gap_eV": 0.03, "onset_of_direct_absorption_at_10_per_μm_eV": 5.05, "direct_absorption_at_589_nm_per_μm": 0, "efficiency_of_an_ideal_solar_cell_0.5_μm_thick_by_direct_absorption_percent": 0.0}, "ground_state": {"method": "r²SCAN+rVV10", "program": "dft", "energy_above_hull_meV_per_atom": 284, "magnetic_order": "none"}, "notes_on_the_results": {"notes": ["Every transition is moved up by 0.79 eV, which makes the least direct gap 5.03 eV, as in HSE06. The band gap in HSE06 is 5.00 eV, and without phonons nothing is absorbed between the two.", "The transition across r²SCAN+rVV10's least direct gap, at the zone-boundary point k = (−0.5, 0.5, 0.5), is allowed: its Kane energy 2|p|²/m is 1.31 eV, as a mean over polarisations. That is summed over the 2 transitions within about 0.03 eV of the lowest.", "Some polarisation reaches 1 per μm at 5.03 eV, and at 5.34 eV all of them do, a spread of 0.31 eV. The first polarisation lies at 43° from a and the last at 33° from c, 89° apart.", "Up to 12 eV, the mean ε₂, smoothed by 0.1 eV, has peaks of 4.4 at 5.5 eV, 1.5 at 7.3 eV, 1.7 at 9.0 eV and 3.1 at 10.7 eV.", "The remaining notes are on the crystal's structure and ground state.", "Its volume ends 6% smaller than in the measured structure from which it began. The calculation leaves out thermal and zero-point expansion."]}, "run_times": {"this_property": ["HSE06 single point with band energies (54 atoms, 12 k-points, bands at 8 k-points): 28 s on 16 vCPUs (AMD EPYC).", "r²SCAN+rVV10 single point with independent-particle optics (54 atoms, 30 k-points, 236 bands, k·p interpolation between the k-points): 62 s on 16 vCPUs (Intel Xeon).", "r²SCAN+rVV10 single point with independent-particle optics (54 atoms, 30 k-points, 1 k-point for the optics, 84 empty bands): 24 s on 16 vCPUs (AMD EPYC).", "Together these used 30 vCPU-minutes."]}}